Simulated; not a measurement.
{"material": "amorphous Zr₃₆La₂₆Si₂₆Al₁₂ oxide", "nominal_atomic_percent": {"Al": 4.27, "La": 9.25, "O": 64.41, "Si": 9.25, "Zr": 12.81}, "how_its_cells_were_made": "The learned potential PET-MAD-S 1.6 cooled 6 melts of about 101 atoms (starting temperature 3700 to 4400 K) at 82 to 97 K/ps, with its pressure corrected to DFT's, to 45% of their starting temperature, and then to 300 K in a few ps. VASP, in r²SCAN+rVV10 without spin, then relaxed each glass's atoms and volume at 0 K. Springs kept the hot anions from pairing. So fast a quench leaves more disorder than a real glass has, and the composition may really crystallise or unmix.", "cell": "Number 2 of 6. One cell's values scatter about the glass's.", "atoms_in_the_cell": {"Al": 5, "La": 9, "O": 65, "Si": 9, "Zr": 13}, "structure": {"method": "A learned potential's quench, last relaxed in r²SCAN+rVV10 by our DFT code.", "cubic_cell_side_angstrom": 11.121, "positions_angstrom": {"Al": [[10.62, 10.91, 3.15], [8.53, 4.34, 11.06], [6.4, 2.1, 3.99], [0.14, 0.83, 0.37], [2.61, 10.87, 3.96]], "La": [[0.95, 10.17, 6.75], [1.43, 2.84, 3.11], [4.51, 7.94, 7.79], [0.2, 6.29, 8.65], [2.78, 5.54, 5.62], [2.42, 7.18, 1.81], [3.25, 4.8, 9.79], [6.86, 5.87, 5.0], [6.06, 9.84, 2.79]], "O": [[8.59, 5.75, 2.77], [7.8, 10.66, 0.49], [5.33, 2.62, 0.94], [8.26, 3.2, 1.3], [0.48, 5.39, 6.2], [3.96, 9.0, 9.98], [1.86, 0.44, 11.09], [9.03, 8.25, 0.26], [6.89, 7.43, 6.81], [2.95, 0.81, 2.65], [10.38, 10.58, 10.83], [5.29, 5.92, 8.65], [0.86, 8.5, 8.84], [8.65, 8.59, 4.4], [2.23, 3.24, 5.49], [2.86, 8.81, 6.27], [3.9, 9.64, 3.98], [10.95, 4.21, 1.96], [6.11, 1.07, 9.76], [9.99, 7.19, 6.82], [4.74, 2.83, 3.85], [7.49, 3.41, 4.17], [2.81, 4.85, 3.21], [0.4, 1.39, 7.25], [10.75, 7.01, 4.2], [11.0, 1.11, 2.07], [10.67, 3.06, 4.56], [4.7, 7.31, 5.27], [4.88, 4.32, 6.5], [9.82, 3.75, 7.73], [9.15, 5.22, 5.2], [4.32, 5.61, 0.69], [1.43, 5.55, 11.11], [9.31, 0.1, 4.28], [10.98, 6.79, 1.56], [6.55, 8.06, 10.53], [1.61, 3.59, 8.24], [9.81, 9.69, 2.11], [2.82, 3.08, 1.18], [7.6, 9.92, 8.68], [5.74, 5.5, 2.9], [2.05, 10.97, 8.58], [5.16, 10.99, 0.7], [7.6, 5.9, 0.05], [2.6, 6.25, 8.1], [6.83, 1.06, 2.64], [7.31, 4.42, 7.48], [3.51, 2.02, 9.84], [10.07, 5.12, 10.74], [1.67, 8.96, 0.81], [2.89, 0.62, 5.46], [8.07, 3.29, 9.76], [0.92, 10.45, 4.08], [5.22, 10.21, 8.14], [7.3, 7.99, 2.29], [2.4, 7.43, 4.12], [5.38, 3.54, 9.08], [9.71, 9.82, 6.52], [4.78, 1.58, 7.56], [0.01, 2.12, 10.34], [7.88, 1.83, 7.57], [5.91, 1.16, 5.39], [4.7, 8.19, 1.79], [7.32, 10.14, 5.85], [8.77, 7.18, 9.08]], "Si": [[8.02, 7.33, 10.47], [8.81, 10.0, 5.18], [4.94, 1.99, 9.1], [8.34, 3.27, 8.15], [5.75, 4.61, 7.88], [3.5, 8.33, 4.86], [0.02, 5.37, 0.81], [9.24, 9.86, 0.56], [10.34, 6.26, 5.55]], "Zr": [[4.37, 4.15, 2.19], [0.25, 3.21, 6.5], [1.99, 9.54, 10.12], [7.03, 1.62, 0.73], [9.42, 7.57, 2.73], [8.37, 8.44, 7.5], [4.04, 2.17, 5.72], [6.62, 0.3, 7.24], [5.95, 6.79, 1.34], [1.41, 1.73, 9.05], [9.21, 3.96, 3.35], [5.84, 9.98, 10.07], [3.57, 1.24, 0.82]]}}, "density": {"method": "The volume that VASP's r²SCAN+rVV10 gave after the learned potential's quench.", "known_error": "It was 4% from the measured density (root mean square) in 45 oxide glasses and dense films.", "g_per_cm3": 4.66}, "thermal_conductivity": {"method": "Calculated by the harmonic theory of Allen and Feldman, in r²SCAN+rVV10 without spin, by our plane-wave PAW DFT code. That relaxed the cell's atoms again at its volume, to 0.003 eV/Å, and found its force constants by perturbation theory, at 500 eV and Γ. They were interpolated to 4×4×4 wavevectors, with the long-ranged forces of the Born charges. A mode's diffusivity sums its couplings to the others by the heat flux, and we gave that sum's delta function a Gaussian's standard deviation of 1.1 meV, which is four spacings of the lower half of the modes. The modes have Bose–Einstein statistics, and the structure is frozen at every temperature. Anharmonicity, the long free paths of sound waves, any electrons' heat and a film's interfaces are left out.", "known_error": "It usually reads low, and it failed its check on films. For about 55 bulk oxide glasses at room temperature, it gave a median 0.8 of the measured value, and 0.65 to 1.1 for eight in ten. About a quarter of those were measured as diffusivities, which we multiplied by our own heat capacities. For 19 oxide and nitride films the median was 0.8 too, but that range was 0.5 to 1.6, and it predicted the changes between one laboratory's films no better than assuming none. In–Zn and In–Ga–Zn oxides read 0.45 to 0.75, and no oxide of Hf or Zr could be checked. Other temperatures are nearly unchecked, and the cold values can be much lower still, as Si₃N₄'s was at 100 K.", "at_300_k_w_per_m_k": 0.746, "along_x_y_and_z_at_300_k_w_per_m_k": [0.733, 0.764, 0.741], "by_temperature_w_per_m_k": {"100 K": 0.382, "150 K": 0.526, "200 K": 0.626, "250 K": 0.696, "300 K": 0.746, "400 K": 0.81, "500 K": 0.846, "600 K": 0.868}}, "dielectric_response": {"method": "Perturbation theory in r²SCAN+rVV10 by our DFT code, on a shifted 2×2×2 mesh, with the ions' part from the harmonic modes at Γ. One soft mode can dominate that part in a cell.", "known_error": "These weren't themselves checked against measurements. In 356 oxide cells both constants were a median 2% above those of a method in VASP, whose static constant erred by about 25% against measured oxides. That one was 1.6 to 1.8 times too high for five of nine films with much La or Zr, and only 0.4 to 0.6 of the four highest measured constants, those of Nb₂O₅, SrTa₂O₆, LaLuO₃ and a bismuth borate.", "electronic_dielectric_constant": 3.62, "static_dielectric_constant": 15.3, "mean_born_charges_e": {"Al": 2.84, "La": 4.12, "O": -2.21, "Si": 3.35, "Zr": 4.76}}, "run_times": ["r²SCAN+rVV10 relaxation, perturbation theory with a field and Allen–Feldman sums in our DFT code (101 atoms): 603 s on 16 vCPUs (AMD EPYC)."]}